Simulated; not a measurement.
{"formula": "Mg2TaN3", "space_group": "C2/m", "property": "self-trapping of a carrier as a small polaron", "of": {"carrier": "electron"}, "method": {"name": "r²SCAN supercell at one k-point, searched from several distortions in PBEsol, with the carrier's self-interaction avoided by taking its energy from an orbital of the distorted, neutral cell and its forces from a run with a twentieth of it, and corrected for the cell's size", "program": "VASP 6.6.1, with our DFT code for the permittivities, and pydefect 0.10.1 for the correction", "known_error": "In 34 cases in oxides and halides, of which only three were free holes, it agreed with measurement on whether a carrier traps itself."}, "notes": ["A starting distortion around a single atom was calculated for Ta, and for no other element.", "Only a few of the crystal's bonds and sites were distorted, so a trap elsewhere isn't ruled out.", "The values leave out spin–orbit coupling.", "The remaining notes are on the crystal's structure and ground state.", "The gap in r²SCAN is typically 20 to 30% too narrow, by our tests."], "values": {"trapping_energy_eV": 0.0}, "structure": {"cell": {"a": 5.35, "b": 9.251, "c": 5.351, "beta": 109.64}, "sites": [["Mg", "2a", 0, 0, 0], ["Mg", "2d", 0, 0.5, 0.5], ["Mg", "4g", 0, 0.3372, 0], ["Ta", "4h", 0, 0.168, 0.5], ["N", "4i", 0.2308, 0, 0.7377], ["N", "8j", 0.2479, 0.1743, 0.2672]], "relaxed_in": "r²SCAN", "starting_structure": "a guess, made by putting other elements into another crystal's structure, and relaxing or resizing it with learned potentials"}, "ground_state": {"method": "r²SCAN", "program": "our DFT code", "energy_above_hull_meV_per_atom": 0, "magnetic_order": "none"}, "notes_on_the_results": {"notes": ["The supercell has 96 atoms, and its images lie 10.7 Å apart. In that cell, at one mean-value k-point, away from Γ, VASP relaxed two starting distortions with PBEsol, in which none bound the electron, and then the likeliest of them with r²SCAN. In r²SCAN, at that k-point, the undistorted cell's lowest empty orbital is 79% on Ta, 14% on N and 7% on Mg, counting only what lies within spheres about the atoms, which would miss much of it if it is s-like.", "No self-trapped electron was found. Held on a pair of Ta that were 3.08 Å apart, it costs 0.32 eV more than a free electron at the conduction-band bottom, and is on the verge of spreading out. So the trapping energy is given as 0. A large polaron, wider than the cell, isn't ruled out."]}, "run_times": {"this_property": ["Our DFT code, r²SCAN single point (12 atoms, 84 k-points): 6 s on 4 vCPUs (AMD EPYC).", "Our DFT code, r²SCAN DFPT Γ-point phonons, permittivity and Born charges with their ground state (12 atoms, 5×5×5 k-mesh, further k-points of its own for the field's response): 26 s on 16 vCPUs (AMD EPYC).", "pydefect, finite-size charge corrections: 7 s on 4 vCPUs (AMD EPYC)."]}}